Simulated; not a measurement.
{"material": "amorphous B₁O₀.₉₁N₀.₃₉ on 4H-SiC", "family": "amorphous insulators on GaN and silicon carbide", "design": {"channel": "4H-SiC", "host": "B", "guest": null, "share": 0.4, "nitrogen": 0.3}, "what": "one cell of amorphous B₁O₀.₉₁N₀.₃₉", "formula": "B59N23O54", "method": "Quenched from the melt with the learned potential PET-MAD, which also gave the vibrations, and relaxed with its cell in r²SCAN (our DFT code). The gap with vibrations is from one snapshot, so its difference from the gap at rest is noisy. A gap is at Γ. It passes over one filled level for every 20 anions, and up to as many empty ones that are spread over fewer than ten atoms. The optical permittivity is from r²SCAN in VASP.", "check_against_measurements": {"summary": "Barriers for holes were compared with 18 photoemission values from three groups, mostly of simple oxides on GaN. A change of insulator within one group's values was 0.63 eV off, against 1.03 eV for predicting no change, but among the metal oxides alone it was hardly better than predicting no change. Barriers for electrons failed the same check (1.6 eV off, no better than no change), and oxynitrides, the interface's own dipole and the other properties are unchecked.", "properties": {"barrier for holes": {"bar": "missed, with an error in a change of 0.63 eV, where 0.5 was allowed and predicting no change gives 1.03", "least_change_taken_as_resolved": "0.65 eV"}}, "failed": {"barrier for electrons": "an error in a change of 1.63 eV, against a bar of 0.50 and 1.60 for predicting no change"}}, "known_limit": "Against 12 measured cases on GaN and SiC, ten of this method's conduction edges were within about 0.8 eV, as often high as low. MgO's was about 3 eV too low, and that of an oxide of Al and Ti 1.5 eV too high. So a change in the barrier for electrons between insulators was no better than predicting none.", "caveats": ["By our own rule, a cell is partly crystallised if its cations' strongest Bragg peak is over half a perfect crystal's. Glassy ones have 0.15 to 0.4 of it, and some lie between.", "The hybrid's gaps of these glasses can miss those of real films by about 2 eV either way. Silica's is 9.9 eV against a measured 8.9 (Afanas'ev and Stesmans, 2000), and MgO's barriers on GaN are 2.3 eV for holes and 0.1 for electrons, against a measured 1.2 and 2.8 (Supardan and colleagues, 2019)."], "quench_ps": 13.8, "partly_crystallised": false, "density_g_cm3": 1.687, "optical_permittivity_zz": 2.313, "gap_ev": {"r2scan": 3.814, "hse06": 4.684, "dielectric_dependent_pbe0": 7.17, "dielectric_dependent_pbe0_with_vibrations": 6.889}, "cations": {"B": {"anions_around": 2.966, "median_bond_angstrom": 1.385}}, "largest_force_left_ev_angstrom": 0.029, "structure_from_learned_potential": {"lattice_angstrom": [[12.15, 0.0, 0.0], [0.0, 12.15, 0.0], [0.0, 0.0, 12.15]], "sites_fractional": [["B", 0.0851, 0.8423, 0.2782], ["O", 0.3754, 0.5737, 0.2649], ["O", 0.3454, 0.0687, 0.3422], ["B", 0.533, 0.4379, 0.5657], ["N", 0.2432, 0.0365, 0.0156], ["O", 0.9123, 0.6503, 0.6762], ["O", 0.0269, 0.138, 0.2976], ["N", 0.4264, 0.7184, 0.1334], ["B", 0.7932, 0.3203, 0.3354], ["B", 0.5241, 0.7144, 0.7639], ["O", 0.903, 0.9911, 0.0715], ["O", 0.0637, 0.3069, 0.6769], ["O", 0.9818, 0.2118, 0.472], ["N", 0.0805, 0.9134, 0.0098], ["B", 0.7866, 0.1984, 0.6881], ["O", 0.3242, 0.8593, 0.6481], ["N", 0.769, 0.1159, 0.6237], ["B", 0.7005, 0.4693, 0.4281], ["B", 0.3562, 0.9772, 0.2792], ["O", 0.0928, 0.7918, 0.1781], ["N", 0.2745, 0.5199, 0.9072], ["O", 0.0068, 0.4809, 0.0053], ["B", 0.6457, 0.617, 0.2801], ["B", 0.2087, 0.0675, 0.7765], ["B", 0.9823, 0.3848, 0.0622], ["B", 0.292, 0.4539, 0.8148], ["B", 0.1201, 0.4015, 0.6966], ["B", 0.2563, 0.4071, 0.2936], ["O", 0.5691, 0.849, 0.1967], ["B", 0.3204, 0.459, 0.5323], ["B", 0.9648, 0.5254, 0.6632], ["O", 0.267, 0.5512, 0.5735], ["B", 0.5961, 0.3191, 0.26], ["O", 0.1532, 0.166, 0.7865], ["B", 0.0518, 0.0395, 0.3457], ["O", 0.8093, 0.6632, 0.5045], ["B", 0.965, 0.2104, 0.36], ["O", 0.877, 0.3452, 0.0615], ["O", 0.2204, 0.3931, 0.1898], ["B", 0.1372, 0.846, 0.0874], ["B", 0.0922, 0.2002, 0.6977], ["O", 0.3682, 0.9942, 0.1693], ["B", 0.4165, 0.6018, 0.1665], ["B", 0.3425, 0.7901, 0.3943], ["B", 0.1668, 0.9719, 0.9458], ["B", 0.5364, 0.774, 0.4633], ["B", 0.2635, 0.5827, 0.9881], ["N", 0.3987, 0.4371, 0.7611], ["O", 0.2034, 0.4023, 0.7674], ["N", 0.6106, 0.6509, 0.1817], ["O", 0.0485, 0.0275, 0.4575], ["B", 0.7134, 0.676, 0.4461], ["B", 0.6684, 0.9022, 0.2178], ["N", 0.3268, 0.3297, 0.3515], ["O", 0.7268, 0.7189, 0.667], ["O", 0.6398, 0.4328, 0.5085], ["N", 0.2643, 0.6997, 0.3844], ["B", 0.7178, 0.7315, 0.7785], ["O", 0.0805, 0.9552, 0.2761], ["N", 0.6795, 0.5836, 0.3785], ["O", 0.4618, 0.1314, 0.6093], ["B", 0.2865, 0.5956, 0.3335], ["B", 0.2982, 0.961, 0.0879], ["O", 0.2594, 0.3622, 0.5373], ["O", 0.2991, 0.9885, 0.5108], ["O", 0.5938, 0.3111, 0.1463], ["N", 0.7302, 0.9314, 0.5348], ["B", 0.5834, 0.5473, 0.1161], ["N", 0.4308, 0.4548, 0.4826], ["B", 0.0108, 0.0058, 0.0483], ["B", 0.5231, 0.2216, 0.5722], ["B", 0.1498, 0.7127, 0.4257], ["O", 0.2658, 0.1797, 0.4816], ["B", 0.1734, 0.1249, 0.0578], ["B", 0.7599, 0.0398, 0.3273], ["N", 0.8059, 0.2837, 0.752], ["O", 0.3459, 0.8713, 0.32], ["O", 0.0808, 0.7851, 0.3757], ["B", 0.8161, 0.6829, 0.6137], ["O", 0.5189, 0.3802, 0.3136], ["O", 0.6178, 0.7436, 0.8238], ["N", 0.2603, 0.8457, 0.08], ["N", 0.643, 0.7713, 0.4402], ["O", 0.8842, 0.4577, 0.6861], ["N", 0.0782, 0.5075, 0.6437], ["N", 0.7016, 0.9344, 0.3259], ["N", 0.687, 0.2667, 0.3165], ["B", 0.6703, 0.1937, 0.4111], ["N", 0.5084, 0.3265, 0.6238], ["B", 0.4304, 0.3895, 0.384], ["B", 0.3056, 0.0807, 0.4464], ["B", 0.0283, 0.1212, 0.5202], ["B", 0.1666, 0.3116, 0.1341], ["O", 0.3737, 0.2392, 0.7461], ["B", 0.7501, 0.0468, 0.5346], ["O", 0.1108, 0.656, 0.5144], ["O", 0.0598, 0.1086, 0.0525], ["O", 0.9688, 0.5982, 0.8554], ["O", 0.1694, 0.978, 0.8356], ["B", 0.1547, 0.572, 0.577], ["B", 0.4683, 0.5294, 0.7339], ["N", 0.301, 0.056, 0.7022], ["B", 0.8981, 0.6591, 0.7969], ["O", 0.8132, 0.7169, 0.8392], ["O", 0.0618, 0.1182, 0.6263], ["O", 0.82, 0.0668, 0.2345], ["B", 0.3801, 0.1447, 0.6867], ["O", 0.536, 0.5277, 0.6453], ["N", 0.4286, 0.7852, 0.4854], ["O", 0.6652, 0.4816, 0.0854], ["B", 0.3058, 0.969, 0.6211], ["B", 0.8112, 0.3637, 0.9718], ["O", 0.8934, 0.2782, 0.3098], ["O", 0.7289, 0.932, 0.1278], ["B", 0.5337, 0.7503, 0.1667], ["O", 0.4662, 0.6254, 0.7965], ["O", 0.7918, 0.4236, 0.3818], ["B", 0.9418, 0.5041, 0.9166], ["O", 0.5801, 0.2068, 0.4767], ["O", 0.2206, 0.5058, 0.3466], ["O", 0.2181, 0.2174, 0.1021], ["B", 0.3181, 0.7475, 0.0962], ["B", 0.819, 0.0, 0.1438], ["B", 0.6513, 0.3665, 0.0695], ["B", 0.4113, 0.8032, 0.6071], ["N", 0.7495, 0.1072, 0.4243], ["B", 0.2827, 0.2878, 0.455], ["O", 0.705, 0.324, 0.9821], ["B", 0.4291, 0.3326, 0.7111], ["O", 0.4964, 0.7738, 0.6725], ["N", 0.8541, 0.4321, 0.8836], ["O", 0.2573, 0.6478, 0.0742], ["O", 0.4752, 0.5244, 0.1069], ["B", 0.8439, 0.3859, 0.7715], ["O", 0.0581, 0.3258, 0.1148], ["B", 0.6946, 0.8894, 0.4384]]}, "structure_after_r2scan": {"lattice_angstrom": [[11.662, 0.075, 0.331], [0.075, 12.406, -0.11], [0.331, -0.11, 12.423]], "sites_fractional": [["B", 0.0868, 0.841, 0.2895], ["O", 0.369, 0.5632, 0.2478], ["O", 0.366, 0.0665, 0.3561], ["B", 0.549, 0.4356, 0.5511], ["N", 0.257, 0.0389, 0.0452], ["O", 0.9076, 0.6352, 0.6719], ["O", 0.0091, 0.1257, 0.3208], ["N", 0.4385, 0.7122, 0.1374], ["B", 0.7894, 0.3214, 0.3142], ["B", 0.522, 0.7227, 0.7561], ["O", 0.8997, 0.9813, 0.0741], ["O", 0.0661, 0.307, 0.6793], ["O", 0.9651, 0.2027, 0.4941], ["N", 0.0952, 0.9157, 0.0235], ["B", 0.7191, 0.2253, 0.6666], ["O", 0.3057, 0.875, 0.6536], ["N", 0.6591, 0.1627, 0.6009], ["B", 0.706, 0.4773, 0.3969], ["B", 0.3676, 0.9754, 0.2948], ["O", 0.0972, 0.7975, 0.1876], ["N", 0.2789, 0.5413, 0.8874], ["O", 0.0233, 0.4702, 0.9766], ["B", 0.6643, 0.6167, 0.2721], ["B", 0.2127, 0.0826, 0.791], ["B", 0.0165, 0.3756, 0.0329], ["B", 0.2957, 0.4682, 0.8004], ["B", 0.1231, 0.402, 0.6909], ["B", 0.2318, 0.4003, 0.3187], ["O", 0.5786, 0.8186, 0.2377], ["B", 0.3294, 0.4587, 0.5326], ["B", 0.9571, 0.5144, 0.6528], ["O", 0.2705, 0.5518, 0.5673], ["B", 0.5954, 0.3223, 0.2425], ["O", 0.1426, 0.1732, 0.7966], ["B", 0.0457, 0.0332, 0.3666], ["O", 0.8131, 0.6568, 0.5063], ["B", 0.9515, 0.2027, 0.3847], ["O", 0.9157, 0.3198, 0.0348], ["O", 0.1456, 0.3568, 0.2636], ["B", 0.1482, 0.8495, 0.0989], ["B", 0.0882, 0.2031, 0.7065], ["O", 0.3888, 0.9883, 0.1864], ["B", 0.4235, 0.5957, 0.1571], ["B", 0.3404, 0.7889, 0.3976], ["B", 0.185, 0.9821, 0.9683], ["B", 0.5325, 0.7758, 0.4777], ["B", 0.2728, 0.5996, 0.9713], ["N", 0.4055, 0.4464, 0.7426], ["O", 0.2012, 0.415, 0.7639], ["N", 0.6282, 0.6363, 0.1736], ["O", 0.0472, 0.0256, 0.4761], ["B", 0.716, 0.6785, 0.4517], ["B", 0.6756, 0.8812, 0.2441], ["N", 0.3267, 0.3375, 0.3555], ["O", 0.7398, 0.7444, 0.6643], ["O", 0.6584, 0.4307, 0.4817], ["N", 0.2677, 0.6952, 0.3807], ["B", 0.7182, 0.7446, 0.7742], ["O", 0.0807, 0.9515, 0.2961], ["N", 0.6858, 0.5973, 0.3739], ["O", 0.4496, 0.1453, 0.5867], ["B", 0.2863, 0.5917, 0.3282], ["B", 0.3154, 0.9613, 0.1085], ["O", 0.268, 0.3622, 0.5426], ["O", 0.2946, 0.0004, 0.5197], ["O", 0.5937, 0.3116, 0.1318], ["N", 0.6863, 0.9604, 0.5473], ["B", 0.6014, 0.5381, 0.1056], ["N", 0.4419, 0.4557, 0.4761], ["B", 0.0129, 0.0011, 0.0602], ["B", 0.5458, 0.2199, 0.5618], ["B", 0.1475, 0.7073, 0.4268], ["O", 0.2563, 0.1847, 0.4766], ["B", 0.1757, 0.1168, 0.0947], ["B", 0.7505, 0.0351, 0.3309], ["N", 0.7753, 0.2831, 0.7338], ["O", 0.3395, 0.8733, 0.3318], ["O", 0.0764, 0.7794, 0.3807], ["B", 0.8194, 0.6825, 0.6115], ["O", 0.5205, 0.3914, 0.2957], ["O", 0.6113, 0.7649, 0.8143], ["N", 0.2766, 0.8496, 0.0937], ["N", 0.646, 0.7743, 0.4634], ["O", 0.8722, 0.4494, 0.6762], ["N", 0.0762, 0.4989, 0.6329], ["N", 0.7102, 0.9249, 0.344], ["N", 0.6871, 0.2645, 0.2931], ["B", 0.6542, 0.2014, 0.3872], ["N", 0.5251, 0.3314, 0.6122], ["B", 0.4356, 0.3946, 0.3786], ["B", 0.3123, 0.0878, 0.4556], ["B", 0.0217, 0.1183, 0.5381], ["B", 0.1502, 0.2954, 0.1713], ["O", 0.3818, 0.2506, 0.7392], ["B", 0.6936, 0.0715, 0.5269], ["O", 0.1059, 0.6516, 0.5143], ["O", 0.0594, 0.1023, 0.0743], ["O", 0.9612, 0.5823, 0.8429], ["O", 0.1889, 0.0013, 0.8628], ["B", 0.1535, 0.5681, 0.5713], ["B", 0.4835, 0.5323, 0.7161], ["N", 0.3005, 0.0711, 0.7051], ["B", 0.8913, 0.6449, 0.7903], ["O", 0.8072, 0.7092, 0.835], ["O", 0.0543, 0.1196, 0.6412], ["O", 0.8064, 0.0601, 0.2336], ["B", 0.3797, 0.1589, 0.6764], ["O", 0.5558, 0.5281, 0.6269], ["N", 0.4181, 0.7892, 0.4928], ["O", 0.6849, 0.4694, 0.0699], ["B", 0.2986, 0.984, 0.6271], ["B", 0.8388, 0.3375, 0.9567], ["O", 0.8924, 0.2818, 0.3392], ["O", 0.7309, 0.9071, 0.1484], ["B", 0.5467, 0.7341, 0.1777], ["O", 0.4855, 0.6239, 0.782], ["O", 0.7791, 0.4343, 0.3174], ["B", 0.9529, 0.4839, 0.8943], ["O", 0.5553, 0.2268, 0.4436], ["O", 0.2129, 0.5089, 0.3499], ["O", 0.204, 0.1974, 0.1627], ["B", 0.3321, 0.7493, 0.0985], ["B", 0.8135, 0.986, 0.1513], ["B", 0.6667, 0.3572, 0.0588], ["B", 0.394, 0.8132, 0.6122], ["N", 0.7252, 0.1109, 0.4165], ["B", 0.285, 0.2893, 0.4573], ["O", 0.7287, 0.3035, 0.9798], ["B", 0.4404, 0.3399, 0.6971], ["O", 0.4772, 0.7797, 0.6758], ["N", 0.8739, 0.4017, 0.8644], ["O", 0.2676, 0.6598, 0.06], ["O", 0.4883, 0.5238, 0.0924], ["B", 0.836, 0.3732, 0.756], ["O", 0.1082, 0.3407, 0.0827], ["B", 0.6851, 0.8972, 0.4575]]}, "run_times": ["r²SCAN and HSE06 on the channel's crystal in our DFT code (8 atoms): 8 s on 16 vCPUs (Intel Xeon).", "melt, quench and vibrations of the glass with PET-MAD, 6 runs (136 atoms): 3,403 to 3,578 s each on 4 vCPUs (AMD EPYC).", "r²SCAN relaxation of the glass in our DFT code, 6 runs (136 atoms): 225 to 454 s each on 16 vCPUs (AMD EPYC).", "levels of the glass in our DFT code, once with HSE06 and twice with dielectric-dependent PBE0, 6 runs (136 atoms): 219 to 426 s each on 16 vCPUs (AMD EPYC, Intel Xeon).", "melt and quench of the insulator on the channel with PET-MAD, 10 runs (312 atoms): 802 to 2,754 s each on 16 vCPUs (AMD EPYC, Intel Xeon).", "r²SCAN relaxation of the stack in our DFT code, 10 runs (408 atoms): 180 to 572 s each on 16 vCPUs (Intel Xeon)."]}